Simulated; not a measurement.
{"formula": "LiCdZnF6", "space_group": "P4_2nm", "property": "plasma frequency and Fermi velocity", "method": {"name": "r²SCAN", "program": "The DFT code and BoltzTraP2 26.3.1", "known_error": "In our tests on 28 metals, its plasma frequencies missed the measured ones by 13% in the median and were mostly too high, most of all in the magnets Fe and FeSn, at 1.7 and 2.6 times the measured."}, "notes": ["BoltzTraP2 interpolated the bands from 605 irreducible k-points. The sums over the Fermi surface are at 300 K, without spin–orbit coupling. The plasma frequency is Drude's, unscreened. All electrons are taken to have one mean free path λ, which isn't calculated. Correlations that make electrons heavier are left out.", "These are the figures of the magnetic order that is given, and can change much with that order.", "The remaining notes are on the crystal's structure and ground state.", "Without a U, r²SCAN can turn an insulating oxide or halide with moments into a metal.", "r²SCAN can give a metal moments that are too large, or that the real one lacks, and can choose the wrong order."], "caution": "Some of these results are doubtful; see the notes after them.", "values": {"plasma_frequency_eV": 1.39, "rms_fermi_velocity_1e5_m_per_s": 1.91, "resistivity_times_mean_free_path_1e-16_ohm_m2": 49.0, "lowest_plasma_frequency_eV": 0.39, "highest_plasma_frequency_eV": 1.68, "resistivity_times_mean_free_path_along_best_axis_1e-16_ohm_m2": 33.7, "resistivity_times_mean_free_path_along_worst_axis_1e-16_ohm_m2": 572, "spin_polarisation_of_current_percent": -100}, "structure": {"cell": {"a": 4.742, "c": 9.623}, "sites": [["Li", "2a", 0, 0, 0], ["Cd", "2a", 0, 0, 0.3358], ["Zn", "2a", 0, 0, 0.6655], ["F", "4c", 0.1829, 0.1829, 0.8285], ["F", "4c", 0.2021, 0.2021, 0.5158], ["F", "4c", 0.2129, 0.2129, 0.1628]], "relaxed_in": "r²SCAN", "starting_structure": "a calculated one from the Alexandria database"}, "ground_state": {"method": "r²SCAN", "program": "dft", "energy_above_hull_meV_per_atom": 46, "magnetic_order": "ferromagnetic", "kind_of_order_is_decided_in_this_method": false}, "notes_on_the_results": {"notes": ["The plasma frequency is 1.68 eV in the ab plane and 0.39 along c, with a root mean square of 1.39.", "The resistivity times λ is 33.7 × 10⁻¹⁶ Ω m² in the ab plane and 572 along c, with a harmonic mean of 49.0.", "The mean plasma frequency is 0.00 eV for the majority spin and 1.39 eV for the minority spin, which add in squares. In these sums the two spins have 0.00 and 0.25 states per eV and atom. With one relaxation time, the current's spin polarisation is 100%, in favour of the minority spin.", "In this method it has few carriers, whose number rests on a slight overlap of the bands, so these figures are only rough.", "The remaining notes are on the crystal's structure and ground state.", "The magnetic order is undecided, since the lowest states are too close to rank with confidence."]}, "run_times": {"this_property": ["r²SCAN single point with band energies, 8 runs (18 atoms, 512 k-points, spin-polarised): from 47 s (bands at 303 k-points) to 2.0 min (bands at 320 k-points) on 16 vCPUs (Intel Xeon), summing to 11 min.", "BoltzTraP2, band interpolation and Boltzmann transport, 4 runs (18 atoms, 10 bands): from 4 s (252 irreducible k-points) to 7 s (605 irreducible k-points) on 4 vCPUs (AMD EPYC), summing to 21 s.", "Together these used 3.0 vCPU-hours."]}}